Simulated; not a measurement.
{"material": "amorphous SiO₂/largely crystalline HfO₂ with an oxide layer of 75% Al and 25% La", "family": "dipole layers between amorphous silica and largely crystalline hafnia", "design": {"dopant": "Al", "codopant": "La", "share": 25}, "added_cations_1e14_per_cm2": {"Al": 5.44, "La": 1.81}, "method": "Learned potentials made this structure. NEP89 quenched the two films, and PET-MAD relaxed them, and then, with every mass set to 25 u, melted the middle of the stack at 5000 K, held it at 3200 K for 4.5 ps, cooled it to 1400 K in 9 ps and then to 100 K, and relaxed it. r²SCAN at 500 eV (PAW, Γ point, dipole correction) then relaxed it for up to 12 steps, towards 0.12 eV/Å. Atoms tagged 0 stayed where the potentials put them, and those tagged 2 moved as one body. The undoped stacks' and crystalline oxides' values were calculated beforehand in the DFT code, with the same PAW files. A threshold shift is the vacuum step of a blank, which is the same stack with a layer of HfO₂, less this stack's.", "check_against_measurements": "This method missed its check: for six elements, differences between mean shifts were 0.32 V off, where 0.25 was allowed and predicting no change gives 0.44. That supports a large change's direction, and not its size. The other quantities are unchecked. Measured with Al alone, in other stacks: +40 mV for each 10¹⁴/cm² (Suarez-Segovia et al., IEEE Electron Device Letters), and +0.12 V for 0.56 nm of its oxide (Zheng et al., IEEE Transactions on Electron Devices, 2022).", "limits": "There is no silicon channel, gate metal or fixed charge, and the layer was put at the interface by hand. The potentials have no explicit long-range electrostatics. PET-MAD's energies favour large dipoles more than r²SCAN's do, so it probably exaggerates differences between layers. The slab's free faces can set its gap. The melt's height is fixed by an assumed volume for each oxide, which the added thickness mostly repeats.", "note": "This is one small glass. Its step scatters from glass to glass by 0.6 to 1.2 V, depending on the layer, so only the mean of many is a prediction. A state's shares are as the DFT code divides it among the atoms, and another division would give other shares.", "zero_of_the_shifts": "The blank only adds HfO₂ to HfO₂, which should shift nothing, yet its vacuum step lies 0.26 ± 0.05 V from that of the stack with no layer, for an unknown cause. So the zero of these shifts is unsure by about that much, and those from the blank were mostly more negative than the measured ones. This layer's mean shift is negative from the blank and positive from the stack with no layer, so the calculation doesn't show which way it moves a threshold.", "threshold_shift_of_all_cells_V": {"mean": -0.22, "standard_error": 0.081, "cells": 126, "mean_from_the_stack_with_no_layer": 0.052}, "r2SCAN": {"vacuum_step_hafnia_less_silica_eV": -3.073, "slab_gap_eV": 3.478, "highest_filled_state_shares": {"O": 0.96, "Si": 0.03, "Hf": 0.0, "Al": 0.01, "La": 0.0}, "lowest_empty_state_shares": {"O": 0.4, "Si": 0.0, "Hf": 0.6, "Al": 0.0, "La": 0.0}, "threshold_shift_V": 1.149, "largest_force_left_eV_per_angstrom": 0.114, "dopants": {"Al": {"effective_coordination_number": 3.88, "oxygen_bond_angstrom": 1.77, "share_of_its_oxygens_on_Si": 0.71, "share_of_its_oxygens_on_Hf": 0.29}, "La": {"effective_coordination_number": 5.47, "oxygen_bond_angstrom": 2.447, "share_of_its_oxygens_on_Si": 0.77, "share_of_its_oxygens_on_Hf": 0.31}}, "Si_O_Si_bridges": 38, "oxygens_on_one_Si": 20, "O_O_bonds": 0}, "structure_from_the_learned_potentials": {"cell_angstrom": [10.5, 10.5, 29.0], "elements": "O O O O O Si O Si O O O O Si O Si O Si O Si O O O O Si O Si Si Si O Si O O O Si O Si Si O Si Si O O Si O O Si O Si O O O O O O O Si Si O O O O Si O O O O O O Si O O Si O O O O Hf O Hf Hf Hf Hf O O O O O O O Hf O O O O O O Hf O Hf Hf O O O O O O Hf O O O O Hf O Hf O O O Hf O Hf O O O O Hf O O O O O Hf Hf Hf O O Hf Hf O O Hf O Hf Hf Hf O Al Al O Al La O O O Al O Al La O O Al O O O O", "tags": "11101000101010011001111111101001000111111101001000110011101000000100001011211122222121222121112122121111212211212121222222112212221211111211211211111111111111111111", "positions_angstrom": [[4.943, 1.195, 10.619], [2.472, 7.734, 10.055], [3.712, 8.507, 12.388], [7.817, 4.798, 8.098], [9.284, 3.895, 14.009], [1.522, 1.25, 6.347], [5.402, 3.393, 7.841], [4.64, 0.647, 6.478], [5.607, 1.286, 13.13], [2.52, 8.545, 5.527], [4.008, 4.513, 9.846], [1.077, 5.396, 6.828], [4.788, 0.007, 9.523], [9.558, 6.74, 8.059], [8.636, 4.002, 6.942], [9.27, 1.317, 9.56], [2.641, 7.488, 11.658], [3.071, 0.876, 6.233], [10.462, 2.067, 8.701], [3.085, 9.062, 14.977], [1.263, 7.838, 12.446], [5.723, 9.157, 9.771], [0.973, 2.256, 13.842], [6.503, 7.854, 10.484], [9.69, 2.687, 11.752], [0.361, 8.414, 13.678], [5.662, 2.123, 11.756], [1.106, 8.886, 6.245], [5.566, 8.863, 14.35], [4.436, 5.568, 5.846], [0.708, 10.421, 5.784], [0.811, 2.978, 9.719], [4.964, 9.688, 5.845], [10.241, 6.297, 6.64], [1.336, 2.779, 5.742], [8.253, 9.429, 12.654], [0.561, 6.096, 15.893], [7.214, 2.23, 11.182], [5.317, 6.106, 15.088], [8.679, 1.584, 11.056], [3.112, 5.924, 11.929], [9.454, 5.169, 10.214], [2.011, 4.146, 6.374], [8.826, 0.23, 11.909], [1.316, 8.785, 7.871], [4.153, 4.334, 8.326], [0.876, 4.337, 12.361], [5.995, 3.208, 6.317], [0.04, 7.7, 5.862], [4.352, 5.691, 7.467], [7.602, 7.027, 9.6], [0.569, 9.912, 14.196], [7.597, 3.036, 6.211], [9.241, 5.176, 5.972], [3.195, 10.115, 9.511], [10.424, 3.25, 13.157], [4.09, 8.344, 13.959], [9.753, 3.099, 7.683], [7.2, 8.634, 11.752], [5.626, 4.54, 5.452], [3.855, 8.33, 7.766], [4.02, 8.399, 6.136], [4.667, 7.1, 5.4], [5.421, 1.825, 5.713], [1.115, 1.322, 7.892], [5.034, 3.642, 12.051], [2.792, 3.655, 7.727], [5.012, 0.698, 8.063], [2.661, 8.774, 8.788], [3.067, 4.83, 5.332], [6.814, 6.47, 14.523], [8.626, 5.834, 9.028], [3.276, 10.211, 17.784], [6.014, 2.785, 19.402], [2.21, 1.949, 23.666], [1.647, 5.021, 15.437], [3.81, 9.587, 19.568], [4.277, 7.774, 18.942], [7.46, 8.347, 23.24], [2.208, 5.761, 22.144], [0.459, 8.348, 23.242], [0.46, 3.096, 23.242], [7.46, 6.874, 21.852], [9.264, 2.883, 19.729], [0.459, 9.598, 21.657], [4.08, 6.697, 14.199], [0.46, 1.625, 21.852], [5.71, 7.202, 23.666], [0.46, 4.348, 21.659], [5.675, 6.481, 18.326], [9.207, 9.641, 23.613], [3.913, 5.229, 18.232], [5.132, 4.517, 15.121], [7.361, 5.424, 17.833], [9.208, 1.949, 23.665], [0.495, 0.301, 18.043], [3.96, 8.347, 23.243], [7.458, 1.624, 21.851], [6.074, 1.675, 17.392], [5.709, 5.76, 22.144], [7.056, 7.811, 18.886], [2.301, 3.031, 19.675], [1.876, 5.589, 19.997], [9.594, 5.561, 16.385], [2.209, 7.2, 23.668], [0.558, 2.929, 17.87], [5.708, 0.511, 22.141], [9.209, 7.2, 23.667], [5.671, 10.4, 19.886], [2.0, 8.342, 19.637], [3.957, 4.346, 21.66], [0.426, 9.587, 19.587], [7.459, 9.598, 21.656], [2.509, 6.723, 18.576], [3.957, 9.597, 21.658], [2.182, 1.141, 15.984], [2.207, 9.642, 23.616], [2.208, 0.512, 22.142], [0.46, 6.875, 21.853], [9.209, 0.512, 22.14], [5.709, 1.951, 23.666], [5.708, 4.392, 23.618], [7.557, 0.366, 17.93], [9.325, 5.48, 19.704], [7.459, 3.096, 23.242], [3.959, 1.624, 21.853], [5.119, 0.351, 16.01], [3.959, 6.873, 21.856], [7.457, 4.348, 21.659], [2.206, 4.391, 23.619], [7.63, 4.064, 19.443], [9.209, 5.761, 22.143], [7.573, 9.618, 19.508], [9.214, 0.252, 20.05], [9.739, 1.425, 15.936], [2.167, 1.593, 18.112], [4.214, 3.73, 19.53], [9.209, 4.39, 23.615], [2.233, 0.41, 20.012], [9.379, 1.604, 17.81], [5.71, 9.642, 23.615], [0.417, 4.034, 19.588], [8.82, 6.926, 17.781], [3.959, 3.096, 23.243], [9.332, 8.317, 13.094], [0.664, 0.95, 15.016], [3.431, 10.369, 16.039], [7.652, 9.884, 14.138], [4.639, 5.245, 11.217], [7.711, 4.148, 15.454], [0.437, 7.308, 14.853], [7.788, 2.963, 17.622], [5.218, 6.925, 16.472], [7.15, 8.202, 14.918], [5.542, 6.699, 11.05], [0.128, 4.088, 10.781], [2.948, 4.271, 13.823], [5.784, 5.303, 20.031], [6.804, 1.971, 15.534], [6.221, 0.549, 14.567], [9.467, 8.403, 19.018], [0.955, 6.807, 17.358], [8.117, 8.023, 16.351], [4.098, 2.327, 17.908]]}, "structure_after_r2SCAN": {"cell_angstrom": [10.5, 10.5, 29.0], "elements": "O O O O O Si O Si O O O O Si O Si O Si O Si O O O O Si O Si Si Si O Si O O O Si O Si Si O Si Si O O Si O O Si O Si O O O O O O O Si Si O O O O Si O O O O O O Si O O Si O O O O Hf O Hf Hf Hf Hf O O O O O O O Hf O O O O O O Hf O Hf Hf O O O O O O Hf O O O O Hf O Hf O O O Hf O Hf O O O O Hf O O O O O Hf Hf Hf O O Hf Hf O O Hf O Hf Hf Hf O Al Al O Al La O O O Al O Al La O O Al O O O O", "tags": "11101000101010011001111111101001000111111101001000110011101000000100001011211122222121222121112122121111212211212121222222112212221211111211211211111111111111111111", "positions_angstrom": [[4.948, 1.167, 10.634], [2.479, 7.726, 10.065], [3.722, 8.446, 12.411], [7.817, 4.798, 8.098], [9.284, 3.746, 14.058], [1.522, 1.25, 6.347], [5.402, 3.393, 7.841], [4.64, 0.647, 6.478], [5.627, 1.24, 13.149], [2.52, 8.545, 5.527], [4.011, 4.498, 9.849], [1.077, 5.396, 6.828], [4.787, -0.002, 9.516], [9.558, 6.74, 8.059], [8.636, 4.002, 6.942], [9.282, 1.295, 9.562], [2.661, 7.435, 11.654], [3.071, 0.876, 6.233], [10.462, 2.067, 8.701], [3.066, 8.932, 15.005], [1.292, 7.715, 12.483], [5.721, 9.147, 9.774], [1.013, 2.19, 13.854], [6.495, 7.839, 10.475], [9.705, 2.622, 11.771], [0.367, 8.335, 13.669], [5.683, 2.075, 11.766], [1.106, 8.886, 6.245], [5.554, 8.815, 14.379], [4.436, 5.568, 5.846], [0.708, 10.421, 5.784], [0.801, 2.978, 9.729], [4.964, 9.688, 5.845], [10.241, 6.297, 6.64], [1.336, 2.779, 5.742], [8.265, 9.363, 12.644], [0.523, 6.018, 15.876], [7.233, 2.178, 11.2], [5.303, 6.0, 15.14], [8.695, 1.527, 11.059], [3.142, 5.875, 11.931], [9.435, 5.156, 10.227], [2.011, 4.146, 6.374], [8.835, 0.169, 11.91], [1.316, 8.785, 7.871], [4.153, 4.334, 8.326], [0.85, 4.294, 12.384], [5.995, 3.208, 6.317], [0.04, 7.7, 5.862], [4.352, 5.691, 7.467], [7.604, 7.025, 9.599], [0.608, 9.848, 14.122], [7.597, 3.036, 6.211], [9.241, 5.176, 5.972], [3.193, 10.11, 9.519], [10.44, 3.173, 13.175], [4.085, 8.259, 13.976], [9.753, 3.099, 7.683], [7.181, 8.593, 11.766], [5.626, 4.54, 5.452], [3.855, 8.33, 7.766], [4.02, 8.399, 6.136], [4.667, 7.1, 5.4], [5.421, 1.825, 5.713], [1.115, 1.322, 7.892], [5.082, 3.608, 12.051], [2.792, 3.655, 7.727], [5.012, 0.698, 8.063], [2.661, 8.774, 8.788], [3.067, 4.83, 5.332], [6.788, 6.397, 14.579], [8.626, 5.834, 9.028], [3.264, 9.984, 17.855], [5.98, 2.523, 19.438], [2.151, 1.588, 23.766], [1.559, 4.938, 15.326], [3.743, 9.31, 19.647], [4.212, 7.491, 19.064], [7.401, 7.986, 23.339], [2.15, 5.4, 22.244], [0.401, 7.987, 23.342], [0.401, 2.736, 23.341], [7.401, 6.513, 21.951], [9.205, 2.572, 19.771], [0.4, 9.238, 21.757], [4.095, 6.617, 14.232], [0.402, 1.264, 21.952], [5.652, 6.841, 23.765], [0.401, 3.987, 21.759], [5.608, 6.219, 18.413], [9.149, 9.28, 23.713], [3.863, 4.961, 18.312], [5.125, 4.41, 15.128], [7.328, 5.222, 17.896], [9.15, 1.588, 23.765], [0.413, 0.091, 18.144], [3.902, 7.986, 23.342], [7.4, 1.263, 21.951], [6.054, 1.478, 17.428], [5.65, 5.399, 22.243], [6.976, 7.594, 18.928], [2.248, 2.734, 19.769], [1.816, 5.285, 20.087], [9.536, 5.503, 16.357], [2.15, 6.839, 23.768], [0.518, 2.714, 17.923], [5.65, 0.15, 22.241], [9.151, 6.839, 23.767], [5.606, 10.118, 20.014], [1.927, 8.077, 19.703], [3.899, 3.986, 21.76], [0.357, 9.335, 19.665], [7.4, 9.237, 21.756], [2.446, 6.447, 18.681], [3.899, 9.236, 21.758], [2.137, 0.951, 16.067], [2.148, 9.281, 23.716], [2.15, 0.151, 22.242], [0.401, 6.514, 21.952], [9.151, 0.151, 22.24], [5.65, 1.59, 23.766], [5.65, 4.031, 23.718], [7.514, 0.171, 18.025], [9.266, 5.16, 19.888], [7.4, 2.735, 23.342], [3.901, 1.264, 21.952], [5.065, 0.244, 16.034], [3.9, 6.512, 21.955], [7.398, 3.986, 21.758], [2.148, 4.03, 23.718], [7.601, 3.805, 19.502], [9.151, 5.4, 22.243], [7.504, 9.388, 19.582], [9.154, -0.075, 20.194], [9.758, 1.249, 15.91], [2.116, 1.351, 18.193], [4.165, 3.454, 19.594], [9.15, 4.029, 23.715], [2.169, 0.111, 20.107], [9.349, 1.399, 17.753], [5.651, 9.281, 23.715], [0.353, 3.735, 19.69], [8.696, 6.794, 17.75], [3.901, 2.735, 23.343], [9.353, 8.248, 13.052], [0.701, 0.849, 14.984], [3.4, 10.2, 16.108], [7.662, 9.785, 14.139], [4.677, 5.206, 11.209], [7.67, 3.987, 15.458], [0.382, 7.295, 14.912], [7.768, 2.781, 17.652], [5.163, 6.726, 16.57], [7.142, 8.129, 14.909], [5.546, 6.673, 11.046], [0.094, 4.062, 10.799], [2.953, 4.221, 13.764], [5.736, 5.012, 20.114], [6.826, 1.773, 15.584], [6.181, 0.413, 14.566], [9.41, 8.172, 19.025], [1.005, 6.594, 17.363], [8.031, 7.964, 16.392], [4.043, 2.102, 17.976]]}, "run_times": ["melt and quench of 2 cells with the learned potential PET-MAD, 64 runs (164 atoms): 3,128 to 5,920 s each on 4 vCPUs (AMD EPYC).", "r²SCAN relaxation, 128 runs (164 atoms): 128 to 1,549 s each on 16 vCPUs (AMD EPYC, Intel Xeon).", "HSE06 single point, 4 runs (164 atoms): 584 to 747 s each on 16 vCPUs (Intel Xeon)."]}